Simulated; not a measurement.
{"formula": "RbNaMgP2O7", "space_group": "Cmc2_1", "property": "Seebeck coefficient against doping and temperature", "of": {"carriers": "electrons"}, "method": {"name": "Boltzmann equation at a constant relaxation time, on HSE06's bands with spin–orbit coupling, as our own script fitted them to its levels and r²SCAN's", "program": "The DFT code and BoltzTraP2 26.3.1", "known_error": "In our only tests with gaps over 1 eV in r²SCAN, on three oxides and TiCoSb, whose gaps reach 2.2 eV, it fell short of all 14 measured coefficients, typically by a third. Our checks add no k-points between the lines that a note describes, so a value can occasionally be off by several times what they show, above all where many bands cross near an edge, as in a supercell."}, "notes": ["Each mass is that of one parabolic band with as many electrons and the same conductivity or Seebeck coefficient.", "The values without an axis are for grains of all orientations side by side.", "While one sign of carrier conducts, the coefficient depends on how the relaxation time changes with energy, and not on its length. The second set of values has scattering in proportion to the density of states, which in doped crystals missed measurements by more, nearly always falling short, and sometimes had the wrong sign.", "The highest power factor is sought among the dopings of 10¹⁷ to 10²¹ per cm³ that give the coefficient the carriers' own sign, and leave the Fermi level within 0.5 eV of the gap.", "Doping only moves the Fermi level in the static crystal's bands, which is crude at 10²¹ per cm³. Phonon drag and polarons are left out, and whether the crystal can be so doped or so heated isn't calculated.", "The remaining notes are on the crystal's structure and ground state.", "A real form can lie above another if it is made at high pressure or temperature. DFT can also misrank two forms, as r²SCAN puts rutile above anatase, and hcp Co above bcc.", "The gap in r²SCAN is typically 20 to 30% too narrow, by our tests."], "structure": {"cell": {"a": 5.263, "b": 14.444, "c": 9.746}, "sites": [["Rb", "4a", 0, 0.1011, 0], ["Na", "4a", 0, 0.3611, 0.1942], ["Mg", "4a", 0, 0.1874, 0.4302], ["P", "4a", 0, 0.285, 0.7369], ["P", "4a", 0, 0.4445, 0.9092], ["O", "4a", 0, 0.2725, 0.5835], ["O", "4a", 0, 0.3963, 0.7566], ["O", "4a", 0, 0.4538, 0.38], ["O", "8b", 0.2369, 0.409, 0.9828], ["O", "8b", 0.2404, 0.2489, 0.8049]], "relaxed_in": "r²SCAN", "starting_structure": "a calculated one from the Materials Cloud three-dimensional crystals database, as copied in the data set Massive Atomic Diversity"}, "values": {"net_doping_per_cm3": [1e+18, 1e+19, 1e+20, 1e+21], "seebeck_coefficient_microvolt_per_K": {"300 K": [-418, -226, -75, null], "600 K": [-508, -312, -135, null], "900 K": [-561, -364, -178, null]}, "seebeck_coefficient_with_scattering_by_density_of_states_microvolt_per_K": {"300 K": [-374, -185, -50, null], "600 K": [-462, -267, -98, null], "900 K": [-513, -317, -136, null]}, "seebeck_coefficient_by_axis_microvolt_per_K": {"a": {"300 K": [null, null, -75, null], "600 K": [-508, -312, -134, null], "900 K": [-561, -364, -178, null]}, "b": {"300 K": [-418, -226, -75, null], "600 K": [-508, -312, -134, null], "900 K": [-561, -364, -177, null]}, "c": {"300 K": [null, null, -76, null], "600 K": [null, null, -135, null], "900 K": [-562, -365, -179, null]}}, "conductivity_over_relaxation_time_1e18_per_ohm_m_s": {"300 K": [null, null, 4.9, null], "600 K": [0.049, 0.49, 4.8, null], "900 K": [0.048, 0.48, 4.7, null]}, "conductivity_over_relaxation_time_by_axis_1e18_per_ohm_m_s": {"a": {"300 K": [null, null, 4.7, null], "600 K": [0.048, 0.48, 4.6, null], "900 K": [0.047, 0.46, 4.6, null]}, "b": {"300 K": [0.048, 0.48, 4.7, null], "600 K": [0.047, 0.47, 4.6, null], "900 K": [0.046, 0.46, 4.5, null]}, "c": {"300 K": [null, null, 5.1, null], "600 K": [null, null, 5.1, null], "900 K": [0.051, 0.51, 5.0, null]}}, "fermi_level_above_the_conduction_band_bottom_eV": {"300 K": [-0.06, 0.01, 0.13, null], "600 K": [-0.18, -0.05, 0.12, null], "900 K": [-0.31, -0.13, 0.09, null]}, "conductivity_mass_in_electron_masses": {"300 K": [null, null, 0.58, null], "600 K": [0.58, 0.58, 0.59, null], "900 K": [0.59, 0.59, 0.6, null]}, "seebeck_mass_in_electron_masses": {"300 K": [0.56, 0.56, 0.56, null], "600 K": [0.56, 0.56, 0.56, null], "900 K": [0.56, 0.57, 0.57, null]}, "highest_power_factor_over_relaxation_time_1e10_W_per_m_K2_s": {"300 K": null, "600 K": 8.7, "900 K": 16}, "doping_at_that_power_factor_per_cm3": {"300 K": null, "600 K": 1e+20, "900 K": 2e+20}, "seebeck_coefficient_at_that_power_factor_microvolt_per_K": {"300 K": null, "600 K": -132, "900 K": -133}, "gap_of_these_bands_eV": 5.96}, "ground_state": {"method": "r²SCAN", "program": "dft", "energy_above_hull_meV_per_atom": 6, "magnetic_order": "none"}, "notes_on_the_results": {"notes": ["The bands are r²SCAN's, corrected by a fit to HSE06's own levels at 36 k-points. Near the edges the fit misses a point that is left out of it by about 1 meV, on average.", "The bands have a gap of 5.96 eV, against a gap of 4.87 eV in r²SCAN with spin–orbit coupling.", "Within 0.3 eV of their bottom, the conduction bands have minima at Γ (one valley).", "The sums count the calculated bands' states within 1.2 eV of the band edges, with BoltzTraP2's limit on the Fermi function's argument (fd._FD_XMAX) set to 60. For the second set, our script finds the mean squared velocity at each energy in bins of 0.005 meV, on up to eight randomly shifted k-meshes.", "BoltzTraP2 interpolated the bands from 282 k-points that symmetry leaves distinct, and misses further points near the edges by about 1 meV. The crystal's lattice planes lie up to 9.7 Å apart, so each k-point near a band edge was put on a line of 12 across the zone, at right angles to those planes. As a check, the sums were repeated with lines of half as many, and with a Fourier series that is smoother from one line to the next, each time with other random shifts. That changes the given tables of Seebeck coefficients and conductivities by 5% or less, with a coefficient's size taken as at least 86 μV/K and at most 500. Any that it changes by over 5%, or doesn't give, is null, as is an axis's coefficient wherever its conductivity is. So is any mass or power factor that rests on one, or itself changes by over 10%, or whose best doping isn't settled.", "A Seebeck coefficient is also null where the Fermi level would lie over 0.5 eV beyond the gap, which wasn't calculated.", "The remaining notes are on the crystal's structure and ground state.", "The crystal lies 6 meV per atom above another structure of this formula, a measured one (COD 4127085) in space group Pna2_1."]}, "run_times": {"this_property": ["r²SCAN+SOC single point with band energies, 4 runs (24 atoms, 45 k-points): from 26 s (bands at 6 k-points) to 95 s (bands at 94 k-points) on 16 vCPUs (AMD EPYC), summing to 3.4 min.", "Gaussian-process model of a hybrid's correction to the bands, 3 runs: 1 to 2 s each on 4 vCPUs (AMD EPYC), summing to 4 s.", "HSE06+SOC single point with band energies, 3 runs (24 atoms, 12 k-points, light settings): from 1.7 min (bands at 9 k-points) to 2.3 min (bands at 12 k-points) on 32 vCPUs (AMD EPYC), summing to 6.2 min.", "r²SCAN+SOC single point with band energies, 2 runs (24 atoms, 45 k-points): 3.1 min (bands at 89 k-points) and 3.3 min (bands at 88 k-points) on 16 vCPUs (Intel Xeon).", "BoltzTraP2, band interpolation and Boltzmann transport, 3 runs (24 atoms, 24 bands): from 32 s (282 irreducible k-points) to 51 s (183 irreducible k-points) on 4 vCPUs (AMD EPYC), summing to 1.9 min.", "BoltzTraP2, band interpolation and search for valleys (24 atoms, 24 bands, 111 irreducible k-points): 4 s on 4 vCPUs (AMD EPYC).", "Together these used 6.0 vCPU-hours."]}}